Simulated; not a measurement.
{"formula": "BaSn2O3", "space_group": "Cmcm", "property": "infrared spectrum", "method": {"name": "r²SCAN, from the harmonic vibrations at Γ and the Born charges", "program": "dft", "known_error": "In our tests of r²SCAN on 200 measured infrared and Raman lines of 41 crystals, half of the frequencies were within 1.6% and nine in ten within 7%, soft ones worst, but no intensity was compared with a measurement."}, "notes": ["By symmetry, the optical modes are 5Ag + 5B1g + 3B2g + 5B3g, seen in Raman spectra alone; 5B1u + 5B2u + 3B3u, seen in infrared spectra alone; and 2Au, seen in neither.", "Only a few kinds of bond are examined in naming a mode's motion, so it may also stretch others.", "The lines are at their harmonic, transverse frequencies. Stability away from Γ wasn't calculated. Intensities are areas, averaged over directions and for a mole of the formula as it's written. A relative one has the largest as 100, and is null where symmetry forbids the line. Brackets give the direction of the field that is absorbed. Only the main shares of the kinetic energy are given.", "The values leave out spin–orbit coupling."], "caution": "Some of these results are doubtful; see the notes after them.", "structure": {"cell": {"a": 6.272, "b": 9.735, "c": 8.184}, "sites": [["Ba", "4c", 0, -0.0011, 0.25], ["Sn", "8f", 0, 0.3369, 0.5047], ["O", "4c", 0, 0.7068, 0.25], ["O", "8e", 0.2829, 0, 0]], "relaxed_in": "r²SCAN", "starting_structure": "a calculated one from the Open Quantum Materials Database"}, "values": {"infrared_active_lines": 13, "strongest_line_cm-1": 591, "its_intensity_km_per_mol": 1302, "total_intensity_km_per_mol": 4589, "highest_polar_longitudinal_frequency_cm-1": 679, "lines": [{"frequency_cm-1": 45, "symmetry": "B1u (∥ c)", "relative_intensity": 0, "raman_active": false, "kinetic_energy": "Sn 81%, O 15%"}, {"frequency_cm-1": 50, "symmetry": "B1g", "relative_intensity": null, "raman_active": true, "kinetic_energy": "Ba 65%, O 35%"}, {"frequency_cm-1": 59, "symmetry": "Ag", "relative_intensity": null, "raman_active": true, "kinetic_energy": "Ba 100%"}, {"frequency_cm-1": 66, "symmetry": "B1g", "relative_intensity": null, "raman_active": true, "kinetic_energy": "Sn 89%"}, {"frequency_cm-1": 67, "symmetry": "B2g", "relative_intensity": null, "raman_active": true, "kinetic_energy": "Sn 91%"}, {"frequency_cm-1": 75, "symmetry": "B3g", "relative_intensity": null, "raman_active": true, "kinetic_energy": "Sn 94%"}, {"frequency_cm-1": 80, "symmetry": "B2u (∥ b)", "relative_intensity": 7, "raman_active": false, "kinetic_energy": "Ba 67%, Sn 27%"}, {"frequency_cm-1": 94, "symmetry": "Au", "relative_intensity": null, "raman_active": false, "kinetic_energy": "Sn 89%"}, {"frequency_cm-1": 101, "symmetry": "B1u (∥ c)", "relative_intensity": 4, "raman_active": false, "kinetic_energy": "Ba 61%, Sn 36%"}, {"frequency_cm-1": 105, "symmetry": "B3u (∥ a)", "relative_intensity": 11, "raman_active": false, "kinetic_energy": "Ba 58%, O 25%, Sn 16%"}, {"frequency_cm-1": 122, "symmetry": "B1g", "relative_intensity": null, "raman_active": true, "kinetic_energy": "O 64%, Ba 33%"}, {"frequency_cm-1": 138, "symmetry": "B3g", "relative_intensity": null, "raman_active": true, "kinetic_energy": "Ba 96%"}, {"frequency_cm-1": 162, "symmetry": "B2u (∥ b)", "relative_intensity": 1, "raman_active": false, "kinetic_energy": "Sn 62%, O 37%"}, {"frequency_cm-1": 181, "symmetry": "B3u (∥ a)", "relative_intensity": 0, "raman_active": false, "kinetic_energy": "O 76%"}, {"frequency_cm-1": 184, "symmetry": "Ag", "relative_intensity": null, "raman_active": true, "kinetic_energy": "Sn 76%, O 24%"}, {"frequency_cm-1": 195, "symmetry": "Ag", "relative_intensity": null, "raman_active": true, "kinetic_energy": "Sn 88%"}, {"frequency_cm-1": 214, "symmetry": "B3g", "relative_intensity": null, "raman_active": true, "kinetic_energy": "Sn 93%"}, {"frequency_cm-1": 234, "symmetry": "B2u (∥ b)", "relative_intensity": 11, "raman_active": false, "kinetic_energy": "O 66%, Sn 34%"}, {"frequency_cm-1": 249, "symmetry": "B2g", "relative_intensity": null, "raman_active": true, "kinetic_energy": "O 99%"}, {"frequency_cm-1": 258, "symmetry": "B1u (∥ c)", "relative_intensity": 13, "raman_active": false, "kinetic_energy": "O 90%"}, {"frequency_cm-1": 258, "symmetry": "B1g", "relative_intensity": null, "raman_active": true, "kinetic_energy": "O 98%"}, {"frequency_cm-1": 267, "symmetry": "Ag", "relative_intensity": null, "raman_active": true, "kinetic_energy": "O 68%, Sn 32%"}, {"frequency_cm-1": 352, "symmetry": "B2u (∥ b)", "relative_intensity": 13, "raman_active": false, "kinetic_energy": "O 90%"}, {"frequency_cm-1": 399, "symmetry": "B3u (∥ a)", "relative_intensity": 68, "raman_active": false, "kinetic_energy": "O 88%", "motion": "stretches Sn–O"}, {"frequency_cm-1": 407, "symmetry": "B2g", "relative_intensity": null, "raman_active": true, "kinetic_energy": "O 92%", "motion": "stretches Sn–O"}, {"frequency_cm-1": 412, "symmetry": "B1g", "relative_intensity": null, "raman_active": true, "kinetic_energy": "O 93%", "motion": "stretches Sn–O"}, {"frequency_cm-1": 415, "symmetry": "Au", "relative_intensity": null, "raman_active": false, "kinetic_energy": "O 89%", "motion": "stretches Sn–O"}, {"frequency_cm-1": 416, "symmetry": "B1u (∥ c)", "relative_intensity": 26, "raman_active": false, "kinetic_energy": "O 87%", "motion": "stretches Sn–O"}, {"frequency_cm-1": 447, "symmetry": "B2u (∥ b)", "relative_intensity": 98, "raman_active": false, "kinetic_energy": "O 89%", "motion": "stretches Sn–O"}, {"frequency_cm-1": 493, "symmetry": "B3g", "relative_intensity": null, "raman_active": true, "kinetic_energy": "O 96%", "motion": "stretches Sn–O"}, {"frequency_cm-1": 528, "symmetry": "Ag", "relative_intensity": null, "raman_active": true, "kinetic_energy": "O 97%", "motion": "stretches Sn–O"}, {"frequency_cm-1": 591, "symmetry": "B1u (∥ c)", "relative_intensity": 100, "raman_active": false, "kinetic_energy": "O 94%", "motion": "stretches Sn–O"}, {"frequency_cm-1": 633, "symmetry": "B3g", "relative_intensity": null, "raman_active": true, "kinetic_energy": "O 94%", "motion": "stretches Sn–O"}]}, "ground_state": {"method": "r²SCAN", "program": "dft", "energy_above_hull_meV_per_atom": 88, "magnetic_order": "none"}, "notes_on_the_results": {"notes": ["The second strongest line, at 447 cm⁻¹, is 98% as strong as the strongest, so a small error could make them change places.", "The Born charges, as means over directions and each element's atoms, are 2.87 for Ba, 2.26 for Sn and −2.47 for O. A line's dipole needn't follow from the mean Born charges, since their principal values run from 1.69 to 2.98 for Sn and from −4.91 to −1.21 for O.", "The remaining notes are on the crystal's structure and ground state.", "Another structure of this formula, one from OQMD in space group C2/c, lies 5 meV per atom below the crystal.", "At its size, the gap in r²SCAN is typically 20 to 40% too narrow, by our tests, and can be under half the real one."]}, "run_times": {"this_property": ["r²SCAN DFPT Γ-point phonons, permittivity and Born charges with their ground state (12 atoms, 96 k-points, 700-point k-mesh for the density and further k-points of its own for the field's response): 2.9 min on 16 vCPUs (AMD EPYC)."]}}